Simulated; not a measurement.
{"material": "amorphous Sc₀.₈Si₀.₂O₁.₆ on GaN", "family": "amorphous insulators on GaN and silicon carbide", "design": {"channel": "GaN", "host": "Sc", "guest": "Si", "share": 0.2, "nitrogen": 0}, "what": "one cell of amorphous Sc₀.₈Si₀.₂O₁.₆", "formula": "Sc32O64Si8", "method": "Quenched from the melt with the learned potential PET-MAD, which also gave the vibrations, and relaxed with its cell in r²SCAN (our DFT code). The gap with vibrations is from one snapshot, so its difference from the gap at rest is noisy. A gap is at Γ. It passes over one filled level for every 20 anions, and up to as many empty ones that are spread over fewer than ten atoms. The number of empty levels that are passed over is 1 in r²SCAN, 0 in HSE06, and in dielectric-dependent PBE0 0 at rest and 0 in the snapshot. So those four gaps may not all end on the same level. With no empty level passed over in each, and the same filled ones, the gaps would be 4.45, 5.67, 6.56 and 6.30 eV. Our DFT code is version 0.2.0, and VASP is version 6.6.1, in our patched build r10. PET-MAD gives forces in two ways, as the gradient of its energy and by a quicker direct prediction, which needn't agree with it. This cell was quenched with the gradient, and the glasses in the method's own check against measurements with the direct forces. The optical permittivity is from r²SCAN in VASP.", "check_against_measurements": {"summary": "Barriers for holes were compared with 18 photoemission values from three groups, mostly of simple oxides on GaN. A change of insulator within one group's values was 0.63 eV off, against 1.03 eV for predicting no change, but among the metal oxides alone it was hardly better than predicting no change. Barriers for electrons failed the same check (1.6 eV off, no better than no change), and oxynitrides, the interface's own dipole and the other properties are unchecked.", "properties": {"barrier for holes": {"bar": "missed, with an error in a change of 0.63 eV, where 0.5 was allowed and predicting no change gives 1.03", "least_change_taken_as_resolved": "0.65 eV"}}, "failed": {"barrier for electrons": "an error in a change of 1.63 eV, against a bar of 0.50 and 1.60 for predicting no change"}}, "known_limit": "Against 12 measured cases on GaN and SiC, ten of this method's conduction edges were within about 0.8 eV, as often high as low. MgO's was about 3 eV too low, and that of an oxide of Al and Ti 1.5 eV too high. So a change in the barrier for electrons between insulators was no better than predicting none.", "caveats": ["By our own rule, a cell is partly crystallised if its cations' strongest Bragg peak is over half a perfect crystal's. Glassy ones have 0.15 to 0.4 of it, and some lie between.", "The hybrid's gaps of these glasses can miss those of real films by about 2 eV either way. Silica's is 9.9 eV against a measured 8.9 (Afanas'ev and Stesmans, 2000), and MgO's barriers on GaN are 2.3 eV for holes and 0.1 for electrons, against a measured 1.2 and 2.8 (Supardan and colleagues, 2019)."], "quench_ps": 13.8, "partly_crystallised": false, "density_g_cm3": 3.532, "optical_permittivity_zz": 3.797, "gap_ev": {"r2scan": 4.515, "hse06": 5.668, "dielectric_dependent_pbe0": 6.562, "dielectric_dependent_pbe0_with_vibrations": 6.3}, "cations": {"Sc": {"anions_around": 6.219, "median_bond_angstrom": 2.131}, "Si": {"anions_around": 4.0, "median_bond_angstrom": 1.634}}, "largest_force_left_ev_angstrom": 0.049, "structure_from_learned_potential": {"lattice_angstrom": [[10.903, 0.0, 0.0], [0.0, 10.903, 0.0], [0.0, 0.0, 10.903]], "sites_fractional": [["Sc", 0.8892, 0.4308, 0.3566], ["O", 0.7048, 0.1096, 0.3766], ["O", 0.0742, 0.19, 0.9055], ["Sc", 0.9212, 0.1897, 0.6516], ["Si", 0.5651, 0.9526, 0.0843], ["O", 0.1349, 0.5813, 0.0536], ["O", 0.5647, 0.8132, 0.1486], ["Si", 0.037, 0.68, 0.6278], ["O", 0.6916, 0.9897, 0.0099], ["O", 0.2841, 0.8702, 0.1951], ["O", 0.0487, 0.1187, 0.5266], ["Si", 0.5922, 0.1772, 0.6915], ["O", 0.3534, 0.9582, 0.645], ["O", 0.1365, 0.9934, 0.7063], ["Sc", 0.7812, 0.436, 0.6748], ["Sc", 0.557, 0.3815, 0.918], ["Si", 0.1199, 0.4754, 0.1588], ["O", 0.7265, 0.7355, 0.4499], ["Sc", 0.1981, 0.5279, 0.4225], ["Sc", 0.5207, 0.8779, 0.6247], ["O", 0.7937, 0.543, 0.2564], ["Sc", 0.362, 0.286, 0.2124], ["Sc", 0.9673, 0.3419, 0.9221], ["O", 0.4863, 0.7022, 0.5601], ["O", 0.8874, 0.044, 0.7656], ["O", 0.261, 0.1643, 0.0947], ["O", 0.1519, 0.7702, 0.6068], ["Sc", 0.6474, 0.4269, 0.208], ["O", 0.7114, 0.8501, 0.6642], ["O", 0.273, 0.3565, 0.4118], ["O", 0.8785, 0.9735, 0.4707], ["O", 0.4495, 0.9288, 0.9936], ["Sc", 0.9243, 0.9088, 0.1248], ["Sc", 0.0356, 0.1752, 0.1181], ["O", 0.8887, 0.0753, 0.1976], ["Si", 0.2696, 0.0674, 0.701], ["O", 0.6283, 0.3099, 0.0706], ["O", 0.0657, 0.2122, 0.2982], ["Sc", 0.2691, 0.9757, 0.0405], ["Sc", 0.1912, 0.1878, 0.4257], ["O", 0.2629, 0.4411, 0.1846], ["Sc", 0.3058, 0.5234, 0.9709], ["Sc", 0.5105, 0.0904, 0.369], ["Sc", 0.4095, 0.7203, 0.2272], ["Si", 0.7766, 0.7414, 0.5908], ["O", 0.2987, 0.0846, 0.8467], ["Sc", 0.3938, 0.3357, 0.556], ["O", 0.3392, 0.1379, 0.3347], ["O", 0.9496, 0.362, 0.7298], ["Sc", 0.424, 0.5923, 0.6965], ["Sc", 0.7365, 0.1695, 0.1256], ["Sc", 0.7554, 0.9317, 0.8347], ["Sc", 0.5109, 0.724, 0.9463], ["O", 0.9252, 0.7695, 0.5877], ["O", 0.5466, 0.9306, 0.445], ["O", 0.2587, 0.6224, 0.801], ["O", 0.179, 0.4019, 0.876], ["O", 0.5546, 0.0618, 0.1843], ["O", 0.7254, 0.2477, 0.6623], ["O", 0.5302, 0.1905, 0.5499], ["O", 0.8788, 0.2755, 0.4874], ["O", 0.5472, 0.6031, 0.297], ["O", 0.2387, 0.6863, 0.3244], ["O", 0.0791, 0.006, 0.0621], ["O", 0.4447, 0.776, 0.7806], ["O", 0.7824, 0.3062, 0.268], ["O", 0.7491, 0.6121, 0.651], ["Sc", 0.6013, 0.5857, 0.4775], ["O", 0.2737, 0.1934, 0.6204], ["O", 0.6949, 0.7298, 0.8943], ["Si", 0.164, 0.8092, 0.2659], ["Si", 0.748, 0.596, 0.9421], ["O", 0.1146, 0.8997, 0.3722], ["O", 0.054, 0.7812, 0.1672], ["O", 0.1744, 0.8515, 0.9124], ["O", 0.5301, 0.3151, 0.3207], ["O", 0.5243, 0.4587, 0.5931], ["O", 0.6066, 0.0381, 0.7366], ["O", 0.8896, 0.6005, 0.9827], ["O", 0.6533, 0.5736, 0.0603], ["O", 0.2841, 0.4859, 0.605], ["O", 0.0593, 0.4998, 0.2948], ["Sc", 0.9125, 0.1328, 0.3755], ["Sc", 0.6839, 0.2774, 0.452], ["O", 0.0223, 0.6354, 0.7684], ["O", 0.3926, 0.3563, 0.0054], ["O", 0.7916, 0.8446, 0.2339], ["O", 0.0518, 0.5551, 0.5466], ["Sc", 0.0382, 0.7087, 0.9602], ["O", 0.8656, 0.2248, 0.0113], ["Sc", 0.1444, 0.4881, 0.7267], ["Sc", 0.7285, 0.9217, 0.389], ["Sc", 0.0398, 0.0042, 0.8735], ["Sc", 0.7025, 0.6897, 0.2156], ["O", 0.5129, 0.2665, 0.78], ["O", 0.3848, 0.6598, 0.066], ["O", 0.9178, 0.8666, 0.9391], ["O", 0.7309, 0.4695, 0.8565], ["Sc", 0.2607, 0.2428, 0.9298], ["O", 0.4785, 0.5451, 0.8696], ["O", 0.7417, 0.4542, 0.4788], ["Sc", 0.2614, 0.8127, 0.7581], ["Sc", 0.0446, 0.9311, 0.5356], ["O", 0.0435, 0.3666, 0.0935]]}, "structure_after_r2scan": {"lattice_angstrom": [[10.952, -0.061, -0.168], [-0.061, 11.022, -0.068], [-0.168, -0.068, 10.469]], "sites_fractional": [["Sc", 0.8935, 0.4093, 0.3609], ["O", 0.6903, 0.1045, 0.4227], ["O", 0.0544, 0.1811, 0.8395], ["Sc", 0.9378, 0.1876, 0.6834], ["Si", 0.5785, 0.9489, 0.0893], ["O", 0.1137, 0.545, 0.0241], ["O", 0.5776, 0.8111, 0.1558], ["Si", 0.0262, 0.6745, 0.6175], ["O", 0.696, 0.9974, 0.0089], ["O", 0.3016, 0.8787, 0.2013], ["O", 0.0299, 0.1109, 0.532], ["Si", 0.5807, 0.1804, 0.7147], ["O", 0.3497, 0.9606, 0.6343], ["O", 0.1354, 0.9772, 0.6961], ["Sc", 0.7984, 0.4394, 0.6705], ["Sc", 0.5745, 0.4069, 0.9214], ["Si", 0.1326, 0.4689, 0.1557], ["O", 0.7144, 0.736, 0.4267], ["Sc", 0.1952, 0.5319, 0.4098], ["Sc", 0.5109, 0.8718, 0.6159], ["O", 0.7963, 0.5182, 0.2493], ["Sc", 0.3505, 0.2996, 0.2213], ["Sc", 0.0229, 0.3346, 0.9226], ["O", 0.4775, 0.6973, 0.5457], ["O", 0.8847, 0.0278, 0.7559], ["O", 0.3245, 0.1613, 0.0859], ["O", 0.1423, 0.7604, 0.5907], ["Sc", 0.6426, 0.4161, 0.2211], ["O", 0.7019, 0.8518, 0.6481], ["O", 0.2538, 0.3522, 0.3975], ["O", 0.8683, 0.9565, 0.4451], ["O", 0.4605, 0.9285, 0.9945], ["Sc", 0.9434, 0.9068, 0.1405], ["Sc", 0.0253, 0.1771, 0.1465], ["O", 0.8821, 0.0715, 0.2075], ["Si", 0.2617, 0.0619, 0.6945], ["O", 0.6461, 0.3128, 0.0642], ["O", 0.0247, 0.2438, 0.3263], ["Sc", 0.2838, 0.9848, 0.039], ["Sc", 0.1717, 0.1862, 0.4317], ["O", 0.274, 0.4866, 0.205], ["Sc", 0.3123, 0.5283, 0.973], ["Sc", 0.4943, 0.0865, 0.3777], ["Sc", 0.4208, 0.721, 0.2394], ["Si", 0.7685, 0.745, 0.5737], ["O", 0.2898, 0.0778, 0.8474], ["Sc", 0.3851, 0.3324, 0.5388], ["O", 0.3228, 0.1412, 0.3435], ["O", 0.9647, 0.3844, 0.7456], ["Sc", 0.411, 0.5928, 0.686], ["Sc", 0.7468, 0.1716, 0.1127], ["Sc", 0.7518, 0.93, 0.83], ["Sc", 0.5084, 0.7299, 0.945], ["O", 0.9171, 0.7665, 0.5761], ["O", 0.5277, 0.9197, 0.429], ["O", 0.2511, 0.6215, 0.7989], ["O", 0.214, 0.3808, 0.8596], ["O", 0.584, 0.0475, 0.2061], ["O", 0.7042, 0.2664, 0.6955], ["O", 0.5129, 0.1913, 0.569], ["O", 0.8661, 0.2827, 0.5253], ["O", 0.5522, 0.5882, 0.2882], ["O", 0.2458, 0.7004, 0.3355], ["O", 0.0932, 0.0283, 0.0674], ["O", 0.4343, 0.7757, 0.7727], ["O", 0.7687, 0.2826, 0.2851], ["O", 0.7431, 0.6152, 0.6335], ["Sc", 0.5987, 0.5785, 0.4781], ["O", 0.2606, 0.1905, 0.6175], ["O", 0.6894, 0.7427, 0.8855], ["Si", 0.1808, 0.8181, 0.2651], ["Si", 0.7457, 0.6137, 0.9382], ["O", 0.1111, 0.9147, 0.3552], ["O", 0.0783, 0.7763, 0.1546], ["O", 0.173, 0.8516, 0.9121], ["O", 0.5131, 0.3107, 0.3363], ["O", 0.511, 0.455, 0.5904], ["O", 0.6049, 0.0412, 0.7482], ["O", 0.8761, 0.6343, 0.0068], ["O", 0.6436, 0.5788, 0.0476], ["O", 0.2734, 0.4853, 0.5916], ["O", 0.0516, 0.4947, 0.2795], ["Sc", 0.8812, 0.1343, 0.3971], ["Sc", 0.6692, 0.2757, 0.4772], ["O", 0.0157, 0.6386, 0.7656], ["O", 0.4141, 0.3814, 0.0339], ["O", 0.8059, 0.8316, 0.2206], ["O", 0.0363, 0.5478, 0.5358], ["Sc", 0.0367, 0.7105, 0.962], ["O", 0.8969, 0.2451, 0.029], ["Sc", 0.1422, 0.4866, 0.7237], ["Sc", 0.7079, 0.9229, 0.3597], ["Sc", 0.0434, 0.9974, 0.8719], ["Sc", 0.7199, 0.6755, 0.2136], ["O", 0.4955, 0.258, 0.8143], ["O", 0.3802, 0.6746, 0.0647], ["O", 0.9243, 0.8726, 0.9476], ["O", 0.734, 0.4909, 0.8472], ["Sc", 0.3326, 0.2468, 0.9198], ["O", 0.4715, 0.5498, 0.8635], ["O", 0.732, 0.4483, 0.4711], ["Sc", 0.2516, 0.8118, 0.7502], ["Sc", 0.0301, 0.9243, 0.5241], ["O", 0.1256, 0.3283, 0.1024]]}, "run_times": ["r²SCAN and HSE06 on the channel's crystal in our DFT code (4 atoms): 11 s on 16 vCPUs (Intel Xeon).", "melt and quench of the insulator on the channel with PET-MAD, 10 runs (294 atoms): 1,360 to 2,120 s each on 16 vCPUs (AMD EPYC).", "r²SCAN relaxation of the stack in our DFT code, 10 runs (384 atoms): 360 to 620 s each on 16 vCPUs (AMD EPYC).", "melt, quench and vibrations of the glass with PET-MAD, on its energy's gradient, 6 runs (104 atoms): 3,682 to 3,884 s each on 4 vCPUs (AMD EPYC).", "r²SCAN relaxation of the glass in our DFT code, 6 runs (104 atoms): 75 to 709 s each on 16 vCPUs (AMD EPYC, Intel Xeon).", "levels of the glass in our DFT code, once with HSE06 and twice with dielectric-dependent PBE0, 6 runs (104 atoms): 273 to 577 s each on 16 vCPUs (AMD EPYC, Intel Xeon)."]}